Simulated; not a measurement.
{"material": "amorphous Ti₆₈Nb₃₂ oxide", "nominal_atomic_percent": {"Nb": 10.13, "O": 68.35, "Ti": 21.52}, "how_its_cells_were_made": "The learned potential PET-MAD-S 1.6 cooled 6 melts of about 99 atoms (starting temperature 3200 to 3500 K) at 70 to 77 K/ps, with its pressure corrected to DFT's, to 45% of their starting temperature, and then to 300 K in a few ps. VASP, in r²SCAN+rVV10 without spin, then relaxed each glass's atoms and volume at 0 K. Springs kept the hot anions from pairing. So fast a quench leaves more disorder than a real glass has, and the composition may really crystallise or unmix.", "cell": "Number 2 of 6. One cell's values scatter about the glass's.", "atoms_in_the_cell": {"Nb": 10, "O": 69, "Ti": 22}, "structure": {"method": "A learned potential's quench, last relaxed in r²SCAN+rVV10 by our DFT code.", "cubic_cell_side_angstrom": 10.75, "positions_angstrom": {"Nb": [[7.63, 10.52, 9.03], [4.99, 7.57, 0.5], [0.12, 3.41, 6.46], [8.26, 4.25, 9.57], [5.55, 0.11, 1.14], [0.67, 0.04, 5.11], [5.08, 3.91, 0.71], [5.02, 5.69, 5.51], [0.14, 10.02, 1.29], [1.26, 3.57, 0.11]], "O": [[7.1, 0.33, 2.31], [5.68, 1.75, 0.2], [0.53, 4.21, 4.48], [3.13, 7.39, 0.74], [2.13, 3.95, 6.31], [1.75, 7.21, 6.96], [10.39, 9.92, 6.65], [0.48, 3.7, 1.77], [8.84, 1.08, 9.41], [6.64, 4.77, 4.74], [5.85, 7.14, 4.47], [0.2, 1.77, 5.28], [5.66, 8.85, 1.96], [9.92, 0.77, 1.94], [8.87, 3.03, 2.81], [4.72, 1.45, 4.22], [3.4, 1.04, 9.86], [1.92, 9.47, 6.04], [2.73, 5.78, 8.69], [9.37, 8.89, 1.84], [8.92, 7.83, 5.82], [3.06, 3.63, 0.68], [5.85, 2.49, 6.23], [3.59, 8.79, 4.2], [9.23, 5.75, 4.17], [9.07, 3.49, 6.01], [0.99, 5.68, 10.49], [9.89, 3.75, 10.14], [6.02, 0.54, 8.59], [4.62, 9.58, 10.62], [4.6, 5.26, 7.28], [8.03, 7.66, 3.27], [4.29, 4.06, 4.69], [2.57, 0.94, 5.29], [4.97, 5.68, 1.12], [0.82, 1.71, 10.62], [4.74, 10.29, 6.37], [8.42, 6.05, 9.04], [5.12, 7.29, 9.39], [10.61, 5.07, 7.54], [2.52, 2.79, 3.25], [1.97, 10.06, 0.68], [4.68, 3.66, 9.44], [10.3, 6.01, 2.0], [6.97, 4.14, 0.15], [2.19, 5.55, 2.7], [4.02, 0.46, 2.04], [7.47, 1.95, 4.53], [1.29, 10.69, 3.3], [6.9, 9.53, 5.04], [3.15, 6.13, 4.94], [10.28, 10.02, 10.33], [3.75, 2.16, 7.57], [0.82, 8.14, 1.88], [7.92, 8.93, 7.97], [10.53, 7.69, 8.39], [4.51, 7.65, 6.47], [7.02, 7.24, 0.63], [9.4, 10.58, 4.38], [1.8, 3.58, 8.95], [5.58, 3.23, 2.4], [0.01, 2.11, 7.79], [7.6, 3.19, 8.18], [7.25, 9.89, 0.0], [0.61, 7.75, 4.35], [8.06, 0.56, 6.9], [7.13, 6.38, 6.67], [2.76, 8.55, 8.76], [1.35, 10.53, 8.65]], "Ti": [[8.47, 7.21, 7.61], [2.94, 1.12, 3.44], [3.17, 3.97, 7.9], [4.8, 1.85, 9.15], [3.81, 7.13, 8.13], [9.99, 7.42, 3.06], [8.47, 9.77, 5.82], [2.86, 10.07, 9.94], [4.32, 1.2, 6.03], [0.85, 6.15, 8.53], [2.4, 4.43, 4.17], [5.92, 3.02, 4.19], [5.11, 8.86, 5.17], [1.03, 8.96, 7.61], [8.56, 1.19, 3.09], [1.56, 6.56, 1.34], [7.5, 8.55, 1.67], [7.73, 6.55, 4.81], [10.73, 0.95, 9.25], [10.04, 4.35, 3.06], [7.66, 2.31, 6.49], [2.23, 7.79, 5.12]]}}, "density": {"method": "The volume that VASP's r²SCAN+rVV10 gave after the learned potential's quench.", "known_error": "It was 4% from the measured density (root mean square) in 45 oxide glasses and dense films.", "g_per_cm3": 4.12}, "thermal_conductivity": {"method": "Calculated by the harmonic theory of Allen and Feldman, in r²SCAN+rVV10 without spin, by our plane-wave PAW DFT code. That relaxed the cell's atoms again at its volume, to 0.003 eV/Å, and found its force constants by perturbation theory, at 500 eV and Γ. They were interpolated to 4×4×4 wavevectors, with the long-ranged forces of the Born charges. A mode's diffusivity sums its couplings to the others by the heat flux, and we gave that sum's delta function a Gaussian's standard deviation of 1.2 meV, which is four spacings of the lower half of the modes. The modes have Bose–Einstein statistics, and the structure is frozen at every temperature. Anharmonicity, the long free paths of sound waves, any electrons' heat and a film's interfaces are left out.", "known_error": "It usually reads low, and it failed its check on films. For about 55 bulk oxide glasses at room temperature, it gave a median 0.8 of the measured value, and 0.65 to 1.1 for eight in ten. About a quarter of those were measured as diffusivities, which we multiplied by our own heat capacities. For 19 oxide and nitride films the median was 0.8 too, but that range was 0.5 to 1.6, and it predicted the changes between one laboratory's films no better than assuming none. In–Zn and In–Ga–Zn oxides read 0.45 to 0.75, and no oxide of Hf or Zr could be checked. Other temperatures are nearly unchecked, and the cold values can be much lower still, as Si₃N₄'s was at 100 K.", "at_300_k_w_per_m_k": 1.05, "along_x_y_and_z_at_300_k_w_per_m_k": [1.16, 1.01, 0.977], "by_temperature_w_per_m_k": {"100 K": 0.484, "150 K": 0.7, "200 K": 0.856, "250 K": 0.967, "300 K": 1.05, "400 K": 1.15, "500 K": 1.21, "600 K": 1.25}}, "dielectric_response": {"method": "Perturbation theory in r²SCAN+rVV10 by our DFT code, on a shifted 2×2×2 mesh, with the ions' part from the harmonic modes at Γ. One soft mode can dominate that part in a cell.", "known_error": "These weren't themselves checked against measurements. In 356 oxide cells both constants were a median 2% above those of a method in VASP, whose static constant erred by about 25% against measured oxides. That one was 1.6 to 1.8 times too high for five of nine films with much La or Zr, and only 0.4 to 0.6 of the four highest measured constants, those of Nb₂O₅, SrTa₂O₆, LaLuO₃ and a bismuth borate.", "electronic_dielectric_constant": 5.29, "static_dielectric_constant": 26.7, "mean_born_charges_e": {"Nb": 6.6, "O": -2.66, "Ti": 5.33}}, "run_times": ["r²SCAN+rVV10 relaxation, perturbation theory with a field and Allen–Feldman sums in our DFT code (101 atoms): 663 s on 16 vCPUs (AMD EPYC)."]}